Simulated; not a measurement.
{"formula": "Pt12In3Sb", "space_group": "P4/mmm", "property": "Mössbauer parameters", "of": {"nucleus": "121Sb"}, "method": {"name": "r²SCAN", "program": "dft", "known_error": "In our tests its isomer shifts missed 16 measured ones by 0.5 mm/s on average, and its quadrupole couplings missed 83 measured ones of various elements, three of them Sb's, by 10% in the median."}, "notes": ["The parameters are for atoms at rest. Velocities are for the γ ray of 37.13 keV. The coupling is eQVzz, for the ground level's tabulated quadrupole moment Q of −543 mb (Stone, IAEA, INDC(NDS)-0833, 2021).", "The isomer shift is against InSb, from the density at the nucleus by a straight line that is fitted to the measured shifts of 16 sites. In our tests that line put InSb itself at +0.47 mm/s, and not at zero. How well it ranks similar crystals hasn't been tested.", "Spin–orbit coupling is left out, which can move the gradients at and beside Pt, In and Sb. In our tests it moved some heavy elements' by next to nothing, and Bi's in Bi₂Se₃ by over half."], "caution": "Some of these results are doubtful; see the notes after them.", "values": {"sites": {"Sb": {"isomer_shift_mm_per_s": 0.33, "quadrupole_coupling_mm_per_s": -0.43, "Vzz_1e21_V_per_m2": 0.98, "asymmetry": 0, "Vzz_axis": "along c"}}}, "structure": {"cell": {"a": 4.018, "c": 16.108}, "sites": [["Pt", "1a", 0, 0, 0], ["Pt", "1b", 0, 0, 0.5], ["Pt", "2g", 0, 0, 0.2499], ["Pt", "4i", 0, 0.5, 0.1241], ["Pt", "4i", 0, 0.5, 0.3741], ["In", "1c", 0.5, 0.5, 0], ["In", "2h", 0.5, 0.5, 0.2464], ["Sb", "1d", 0.5, 0.5, 0.5]], "relaxed_in": "r²SCAN", "starting_structure": "a calculated one from the Alexandria database"}, "ground_state": {"method": "r²SCAN", "program": "dft", "energy_above_hull_meV_per_atom": 12, "magnetic_order": "none"}, "notes_on_the_results": {"notes": ["At Sb, a coarser mesh of k-points changes the quadrupole coupling by 0.05 mm/s.", "By Löwdin's projections, Sb's valence shell holds 1.68 s and 3.03 p electrons, of which the p orbital along the axis of Vzz holds 1.00 electrons, and the two across it 1.02 each on average. These counts move charge from anions to cations, so they compare only between sites with like neighbours, and to about 0.03 electron. In our tests an imbalance of under 0.2 electron followed the gradient poorly. In a few test crystals an s electron was worth about −19 mm/s of shift, and a p electron +1."]}, "run_times": {"this_property": ["r²SCAN single point with electric field gradients (16 atoms, 726 k-points): 15 s on 16 vCPUs (AMD EPYC).", "r²SCAN single point with electric field gradients (16 atoms, 324 k-points): 31 s on 4 vCPUs (AMD EPYC).", "r²SCAN single point (16 atoms, 864 k-points): 33 s on 16 vCPUs (AMD EPYC).", "Together these used 15 vCPU-minutes."]}}